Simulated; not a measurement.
{"formula": "FeO", "space_group": "R-3m", "property": "a calculation that gave no result", "of": "relaxed structure and ground state", "method": {"name": "HSE06", "program": "dft", "in_general": "The crystal is relaxed with density functional theory in a plane-wave PAW code, using HSE06, a hybrid functional with a quarter of exact exchange at short range, with spin. DFT starts from a learned potential's guess (PET-MAD or PET-OMat) where that lies near the starting structure, and from the starting structure too where the guess goes far. A few collinear magnetic orders are tried wherever a moment survives, and the relaxation keeps the starting symmetry unless such an order lowers it. All this is at 0 K, for perfectly ordered crystals, without zero-point energy, spin–orbit coupling, a Hubbard U or long-range dispersion forces. Here r²SCAN relaxes each crystal first and searches its magnetic orders. HSE06 then relaxes it again on a coarser k-mesh, and its energy is corrected to the usual mesh by the change that r²SCAN shows between the two. That leaves an error of about 2 meV per atom in an insulator, and up to 20 in a metal. Where both functionals give a crystal no moments and a gap of over 0.15 eV, and r²SCAN shows that the coarser mesh displaces its structure, that is corrected in the same way.", "caveats": ["Real wüstite lacks some of its Fe. This is ideal FeO, starting from the slightly rhombohedral cell that was measured at 10 K."]}, "notes": ["Its times may leave out other runs that it had begun."], "structure": {"relaxed_in": null, "starting_structure": "a measured one from the Crystallography Open Database", "before_relaxation": {"space_group": "R-3m", "cell": {"a": 3.037, "c": 7.553}, "sites": [["Fe", "3a", 0, 0, 0], ["O", "3b", 0, 0, 0.5]]}}, "notes_on_the_results": {"notes": ["It was stopped before it finished."]}, "run_times": {"this_calculation": ["r²SCAN single point, 14 runs: from 3 s (2 atoms, 1,024 k-points, spin-polarised, light settings) to 4.4 min (8 atoms, 128 k-points, spin-polarised) on 4 vCPUs (Intel Xeon), summing to 9.6 min.", "r²SCAN single point (8 atoms, 3,456 k-points, spin-polarised): 56 s on 16 vCPUs (Intel Xeon).", "r²SCAN relaxation (2 atoms, 16×16×16 k-mesh, spin-polarised, 13 steps): 5.4 min on 4 vCPUs (Intel Xeon).", "r²SCAN relaxation, 6 runs (spin-polarised): from 33 s (4 atoms, 864 k-points, 11 steps) to 8.8 min (8 atoms, 432 k-points, 18 steps) on 16 vCPUs, summing to 30 min.", "r²SCAN relaxation, 3 runs (8 atoms, spin-polarised): from 3.5 min (3,456 k-points, 2 steps) to 14 min (3,456 k-points, 14 steps) on 32 vCPUs, summing to 21 min.", "r²SCAN relaxation, with its SCF unconverged, 4 runs (8 atoms, spin-polarised): from 45 s (432 k-points, 5 steps) to 19 min (3,456 k-points, 6 steps) on 16 vCPUs, summing to 29 min.", "r²SCAN+U single point, 21 runs: from 2 s (2 atoms, 7×7×7 k-mesh, light settings) to 23 s (2 atoms, 8×8×8 k-mesh, spin-polarised) on 4 vCPUs (AMD EPYC), summing to 2.1 min.", "r²SCAN+U search for the lowest filling of the orbitals, 2 runs (spin-polarised, light settings): 3 s (4 atoms, 64 k-points) and 6 s (2 atoms, 5×5×5 k-mesh) on 4 vCPUs (AMD EPYC).", "HSE06 single point, unfinished, 2 runs (8 atoms, 1,024 k-points, spin-polarised): 5.0 to 20 h each on 16 vCPUs.", "PBEsol+U single point, 8 runs (spin-polarised): from 1 s (2 atoms, 5×5×5 k-mesh) to 5 s (8 atoms, 36 k-points) on 4 vCPUs (AMD EPYC), summing to 18 s.", "PBEsol+U search for the lowest filling of the orbitals, 3 runs (spin-polarised, light settings): from 5 s (2 atoms, 5×5×5 k-mesh) to 49 s (8 atoms, 36 k-points) on 4 vCPUs (AMD EPYC), summing to 74 s.", "HSE06 single point, 4 runs (spin-polarised): from 3.8 min (2 atoms, 16×16×16 k-mesh) to 14 min (4 atoms, 2,048 k-points) on 16 vCPUs (AMD EPYC), summing to 27 min.", "Together these used 435 vCPU-hours."]}}